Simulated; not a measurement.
{"formula": "VRh4Zn3", "space_group": "Pmmm", "property": "plasma frequency and Fermi velocity", "method": {"name": "r²SCAN", "program": "The DFT code and BoltzTraP2 26.3.1", "known_error": "In our tests on 28 metals, its plasma frequencies missed the measured ones by 13% in the median and were mostly too high, most of all in the magnets Fe and FeSn, at 1.7 and 2.6 times the measured."}, "notes": ["BoltzTraP2 interpolated the bands from 333 irreducible k-points. The sums over the Fermi surface are at 300 K, without spin–orbit coupling. The plasma frequency is Drude's, unscreened. All electrons are taken to have one mean free path λ, which isn't calculated. Correlations that make electrons heavier are left out.", "These are the figures of the magnetic order that is given, and can change much with that order."], "caution": "The crystal's structure or ground state is in some doubt; see the notes after the results.", "structure": {"cell": {"a": 3.07, "b": 4.206, "c": 8.289}, "sites": [["V", "1a", 0, 0, 0], ["Rh", "1f", 0.5, 0.5, 0], ["Rh", "1h", 0.5, 0.5, 0.5], ["Rh", "2s", 0.5, 0, 0.2369], ["Zn", "1c", 0, 0, 0.5], ["Zn", "2r", 0, 0.5, 0.2527]], "relaxed_in": "r²SCAN", "starting_structure": "a calculated one from the Alexandria database"}, "values": {"plasma_frequency_eV": 3.49, "rms_fermi_velocity_1e5_m_per_s": 3.63, "resistivity_times_mean_free_path_1e-16_ohm_m2": 16.4, "lowest_plasma_frequency_eV": 2.73, "highest_plasma_frequency_eV": 4.05, "resistivity_times_mean_free_path_along_best_axis_1e-16_ohm_m2": 12.9, "resistivity_times_mean_free_path_along_worst_axis_1e-16_ohm_m2": 26.1, "spin_polarisation_of_current_percent": -6}, "ground_state": {"method": "r²SCAN", "program": "dft", "energy_above_hull_meV_per_atom": 24, "magnetic_order": "ferromagnetic", "kind_of_order_is_decided_in_this_method": false}, "notes_on_the_results": {"notes": ["The plasma frequency is 4.05 eV along b, 3.56 along a and 2.73 along c, with a root mean square of 3.49.", "The resistivity times λ is 12.9 × 10⁻¹⁶ Ω m² along b, 14.9 along a and 26.1 along c, with a harmonic mean of 16.4.", "The mean plasma frequency is 2.39 eV for the majority spin and 2.55 eV for the minority spin, which add in squares. In these sums the two spins have 0.27 and 0.21 states per eV and atom, with root-mean-square velocities of 3.30 and 4.02 × 10⁵ m/s. With one relaxation time, the current's spin polarisation is 6%, in favour of the minority spin.", "The remaining notes are on the crystal's structure and ground state.", "Another structure of this formula, one built by analogy with a form of ScRh₄Zn₃, in space group R-3m, lies 22 meV per atom below the crystal.", "The magnetic order is undecided, since the lowest states are too close to rank with confidence. DFT often gives a metal weak moments that the real one lacks, so this one's may not be real."]}, "run_times": {"this_property": ["r²SCAN single point with band energies, 3 runs (8 atoms, 768 k-points, spin-polarised): from 21 s (bands at 130 k-points) to 39 s (bands at 333 k-points) on 16 vCPUs (AMD EPYC), summing to 85 s.", "BoltzTraP2, band interpolation and Boltzmann transport, 2 runs (8 atoms, 14 bands): 7 s (130 irreducible k-points) and 8 s (333 irreducible k-points) on 4 vCPUs (AMD EPYC).", "Together these used 24 vCPU-minutes."]}}